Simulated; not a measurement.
{"material": "amorphous Ta₀.₆Hf₀.₄O₂.₃ on monolayer WS₂", "family": "amorphous insulators on monolayer channels", "design": {"channel": "WS2", "host": "Ta", "guest": "Hf", "share": 0.4, "nitrogen": 0}, "what": "one periodic stack of amorphous Ta₀.₆Hf₀.₄O₂.₃ and monolayer WS₂, with two interfaces", "formula": "Hf13Ta20W12H8O80S24", "method": "A stack is periodic, with one perfect trigonal prismatic sheet of 12 formula units between the two faces of a film of the insulator. The film was melted and quenched alone by the learned potential PET-MAD, with every mass set to 25 u, and four hydrogens on each face, which extra anions balance (two H₂O in an oxide). Restraints kept it within 21 Å, the anions apart, and each hydrogen on an anion near its face. That potential, with D3's dispersion, laid the sheet on the film and set the stack's height. Then r²SCAN+rVV10 relaxed its atoms for up to about eight steps at Γ, and r²SCAN at one other k-point lined up the sheet and the film's middle by the potentials at their atoms. The insulator's edges are medians over 6 cells of the glass alone, which PET-MAD quenched and r²SCAN relaxed. They are from PBE0 with 1/ε∞ of exact exchange, in one snapshot of PET-MAD's zero-point and 300 K vibrations. The sheet is cut from the 2H crystal, as r²SCAN+rVV10 relaxes that. Its edges are the free sheet's in HSE06, each moved as spin–orbit coupling moves r²SCAN's. The code is our DFT code, but for the crystal, the spin–orbit shifts and the glass's ε∞, which are VASP's.", "check_against_measurements": {"summary": "This method failed its check, against 20 barriers for holes by photoemission on MoS₂ and WS₂ of one or more layers. A change of insulator was 1.31 eV off (root mean square), where 0.5 was allowed and predicting no change gives 1.28. The values were 1.0 eV off, and the worst, one each of TiO₂ and ZnO, 2.5 eV. Three changes of channel on silica were 0.95 eV off, against 0.57. Six conduction edges by internal photoemission were from 0.4 eV too low to 1.4 eV too high. These figures are from before hydrogen was tethered to the anions in the melt. The channel's gap, which the barrier for electrons subtracts, is unchecked, as are the density, the permittivity and the bonds.", "properties": {}}, "caveats": ["The barriers rest on the dipoles of the film's faces, which the potential and the assumed amount of hydrogen set, and the standard errors leave that out. The potential feels no long-range field, and nothing keeps a film unpolarised. So a stack's barriers are for the film's middle, between faces whose own can differ by 2 eV. An insulator that is grown on a sheet may meet it quite differently, and its screening of the sheet's gap isn't included.", "A stack has a gap if r²SCAN gives it over 0.3 eV at its one k-point. The others are averaged in, and the mean is unsound if they are the majority.", "By our own rule, a cell is partly crystallised if its cations' strongest Bragg peak is over half a perfect crystal's. Glassy ones have 0.15 to 0.4 of it, and some lie between.", "The hybrid's gaps of these glasses can miss those of real films by about 2 eV either way. Silica's is 9.9 eV against a measured 8.9 (Afanas'ev and Stesmans, 2000).", "The quick quench leaves defects in some films, such as molecules of water, or silicon with under four anions."], "this_stack": {"electron_barrier_ev": 1.508, "hole_barrier_ev": 2.031, "r2scan_gap_at_one_k_point_ev": 2.482}, "mean_of_all_stacks": {"electron_barrier_ev": 1.111, "hole_barrier_ev": 2.431, "percent_with_a_gap": 100.0}, "partly_crystallised": false, "strongest_bragg_peak_of_the_cations": 0.268, "closest_pair_across_without_hydrogen": {"atoms": "S–O", "angstrom": 3.1}, "hydrogens_on_no_anion": 0, "oxygens_with_two_or_more_hydrogens": 1, "quench_ps": 13.8, "structure_from_learned_potential": {"lattice_angstrom": [[10.97, 0.0, 0.0], [-5.485, 9.5, 0.0], [0.0, 0.0, 26.302]], "sites_fractional": [["W", 0.1653, 0.6486, 0.0645], ["S", 0.8324, 0.316, 0.0048], ["S", 0.8305, 0.3151, 0.1233], ["W", 0.3314, 0.9812, 0.0641], ["S", 0.999, 0.6496, 0.0051], ["S", 0.9984, 0.6492, 0.1237], ["W", 0.1647, 0.148, 0.0646], ["S", 0.8326, 0.8158, 0.0049], ["S", 0.8317, 0.8156, 0.1234], ["W", 0.3322, 0.483, 0.0645], ["S", 0.9991, 0.1489, 0.0051], ["S", 0.9983, 0.1486, 0.1238], ["W", 0.4981, 0.8149, 0.0641], ["S", 0.1652, 0.4821, 0.0051], ["S", 0.1651, 0.4823, 0.1239], ["W", 0.4992, 0.3154, 0.0639], ["S", 0.1658, 0.9827, 0.0054], ["S", 0.1659, 0.9824, 0.1238], ["W", 0.665, 0.6492, 0.0639], ["S", 0.3311, 0.3149, 0.0055], ["S", 0.3329, 0.3155, 0.1235], ["W", 0.8316, 0.9823, 0.0642], ["S", 0.4984, 0.6484, 0.0047], ["S", 0.4993, 0.6495, 0.1237], ["W", 0.6651, 0.1483, 0.0636], ["S", 0.3313, 0.815, 0.0047], ["S", 0.332, 0.8158, 0.1237], ["W", 0.8323, 0.4825, 0.0641], ["S", 0.498, 0.1484, 0.0044], ["S", 0.4983, 0.1473, 0.1222], ["W", 0.9991, 0.8162, 0.0645], ["S", 0.6659, 0.4829, 0.0048], ["S", 0.6658, 0.4833, 0.123], ["W", 0.9987, 0.3156, 0.0645], ["S", 0.6651, 0.9818, 0.0046], ["S", 0.6644, 0.9825, 0.1234], ["O", 0.0895, 0.8414, 0.689], ["Ta", 0.8314, 0.3519, 0.6993], ["Hf", 0.2361, 0.5229, 0.5285], ["O", 0.0482, 0.7286, 0.486], ["O", 0.2542, 0.7301, 0.5354], ["O", 0.1447, 0.5142, 0.3501], ["O", 0.3589, 0.6314, 0.5921], ["Hf", 0.8881, 0.0874, 0.7549], ["O", 0.9453, 0.2811, 0.3125], ["O", 0.4092, 0.4382, 0.8086], ["O", 0.8149, 0.4218, 0.3427], ["O", 0.3113, 0.3838, 0.5334], ["O", 0.2715, 0.0312, 0.3198], ["O", 0.1965, 0.1265, 0.8122], ["O", 0.3394, 0.9846, 0.2266], ["Hf", 0.5172, 0.8291, 0.7215], ["Ta", 0.7966, 0.9224, 0.5355], ["O", 0.6295, 0.6395, 0.8779], ["O", 0.2448, 0.463, 0.7306], ["O", 0.1208, 0.7213, 0.2889], ["O", 0.6233, 0.132, 0.4228], ["O", 0.6174, 0.5632, 0.5745], ["O", 0.8734, 0.4373, 0.2438], ["O", 0.4189, 0.8029, 0.2655], ["O", 0.0999, 0.0881, 0.6182], ["Ta", 0.5693, 0.6196, 0.81], ["O", 0.6838, 0.9909, 0.3649], ["Ta", 0.2944, 0.5472, 0.6613], ["O", 0.6555, 0.6381, 0.3926], ["O", 0.8218, 0.2354, 0.7497], ["Ta", 0.911, 0.5245, 0.4928], ["Ta", 0.4563, 0.5669, 0.4159], ["Ta", 0.1265, 0.0505, 0.6845], ["O", 0.8077, 0.65, 0.6626], ["O", 0.0603, 0.4802, 0.4821], ["O", 0.7012, 0.8464, 0.2918], ["O", 0.1499, 0.2037, 0.3283], ["Hf", 0.7491, 0.2072, 0.3605], ["O", 0.4543, 0.2821, 0.5943], ["O", 0.3333, 0.5761, 0.4633], ["O", 0.7127, 0.6455, 0.7674], ["Ta", 0.1604, 0.8416, 0.5408], ["O", 0.8762, 0.9771, 0.8199], ["O", 0.8483, 0.5396, 0.5565], ["Ta", 0.3132, 0.2015, 0.3494], ["O", 0.8145, 0.8523, 0.6008], ["O", 0.9736, 0.9493, 0.7342], ["O", 0.2175, 0.3721, 0.6328], ["O", 0.8527, 0.0898, 0.5858], ["O", 0.9189, 0.2601, 0.4093], ["Hf", 0.9035, 0.7132, 0.7322], ["O", 0.8392, 0.7756, 0.515], ["O", 0.0553, 0.2583, 0.7935], ["O", 0.2185, 0.0245, 0.515], ["O", 0.0452, 0.9387, 0.899], ["O", 0.2571, 0.2204, 0.7178], ["O", 0.5293, 0.2801, 0.2188], ["O", 0.4948, 0.3237, 0.3265], ["Ta", 0.2332, 0.3171, 0.7719], ["O", 0.3486, 0.8559, 0.7373], ["Ta", 0.2662, 0.847, 0.6752], ["O", 0.4066, 0.9007, 0.3477], ["O", 0.329, 0.4014, 0.3825], ["O", 0.6405, 0.1749, 0.2979], ["O", 0.3175, 0.0554, 0.6773], ["Hf", 0.4835, 0.1479, 0.6281], ["Ta", 0.1418, 0.0944, 0.465], ["O", 0.1927, 0.6489, 0.6641], ["Hf", 0.8394, 0.7497, 0.4338], ["O", 0.7095, 0.9652, 0.7215], ["O", 0.0597, 0.3369, 0.5549], ["Ta", 0.4885, 0.4077, 0.535], ["O", 0.5162, 0.2739, 0.4985], ["O", 0.7526, 0.0691, 0.4928], ["Ta", 0.5261, 0.8209, 0.3239], ["O", 0.6497, 0.2703, 0.6721], ["Hf", 0.449, 0.8525, 0.5702], ["O", 0.0239, 0.9421, 0.4288], ["Hf", 0.6532, 0.3562, 0.2791], ["Hf", 0.9506, 0.2468, 0.4874], ["Hf", 0.9991, 0.5169, 0.3082], ["O", 0.4816, 0.9377, 0.4874], ["Ta", 0.0155, 0.2195, 0.6181], ["Ta", 0.7127, 0.6943, 0.3211], ["Hf", 0.6028, 0.1582, 0.5001], ["O", 0.9878, 0.0774, 0.5092], ["O", 0.0077, 0.1589, 0.6904], ["O", 0.0242, 0.7847, 0.5886], ["O", 0.4944, 0.6342, 0.3307], ["O", 0.5665, 0.0834, 0.5728], ["O", 0.9449, 0.3387, 0.6497], ["O", 0.5025, 0.3614, 0.8983], ["O", 0.7102, 0.567, 0.2751], ["O", 0.8035, 0.3175, 0.4997], ["O", 0.9033, 0.5297, 0.7292], ["O", 0.3008, 0.1589, 0.4189], ["O", 0.6016, 0.8264, 0.5444], ["O", 0.4899, 0.7664, 0.4037], ["O", 0.5173, 0.748, 0.7933], ["O", 0.8843, 0.7725, 0.3541], ["O", 0.8133, 0.5522, 0.4418], ["Hf", 0.1103, 0.329, 0.3728], ["O", 0.1264, 0.2613, 0.4465], ["Ta", 0.6156, 0.9411, 0.4366], ["O", 0.5318, 0.5143, 0.4705], ["O", 0.4794, 0.6536, 0.6867], ["Ta", 0.0345, 0.9587, 0.828], ["O", 0.737, 0.8647, 0.4521], ["O", 0.3028, 0.923, 0.5983], ["O", 0.4655, 0.8896, 0.6511], ["O", 0.0097, 0.7912, 0.7999], ["Ta", 0.3001, 0.884, 0.2887], ["Ta", 0.8104, 0.6798, 0.5935], ["H", 0.9369, 0.2271, 0.2826], ["H", 0.4033, 0.0856, 0.2221], ["H", 0.4925, 0.3293, 0.1998], ["H", 0.8936, 0.4579, 0.2081], ["H", 0.4452, 0.3246, 0.9285], ["H", 0.5979, 0.5479, 0.895], ["H", 0.9687, 0.8784, 0.9213], ["H", 0.4366, 0.3245, 0.8704]]}, "structure_after_r2scan": {"lattice_angstrom": [[10.97, 0.0, 0.0], [-5.485, 9.5, 0.0], [0.0, 0.0, 26.302]], "sites_fractional": [["W", 0.1817, 0.5979, 0.0595], ["S", 0.848, 0.264, 0.9995], ["S", 0.8478, 0.2645, 0.1189], ["W", 0.3481, 0.931, 0.0597], ["S", 0.0154, 0.598, 0.9996], ["S", 0.0145, 0.5978, 0.119], ["W", 0.1805, 0.0968, 0.0591], ["S", 0.8483, 0.765, 0.9995], ["S", 0.8477, 0.7644, 0.1187], ["W", 0.3478, 0.4312, 0.0592], ["S", 0.0146, 0.0984, 0.9996], ["S", 0.0143, 0.0975, 0.119], ["W", 0.5146, 0.7644, 0.0595], ["S", 0.1811, 0.4312, 0.9997], ["S", 0.1814, 0.431, 0.1191], ["W", 0.5149, 0.2641, 0.0591], ["S", 0.1826, 0.9311, 0.9998], ["S", 0.1807, 0.9307, 0.1191], ["W", 0.6811, 0.5978, 0.0589], ["S", 0.3476, 0.264, 0.9995], ["S", 0.3472, 0.264, 0.1183], ["W", 0.8478, 0.9316, 0.0592], ["S", 0.5137, 0.5976, 0.9996], ["S", 0.5149, 0.5974, 0.119], ["W", 0.6812, 0.0975, 0.0593], ["S", 0.3482, 0.7646, 0.9999], ["S", 0.3482, 0.7646, 0.1194], ["W", 0.8483, 0.431, 0.0589], ["S", 0.5143, 0.0971, 0.9996], ["S", 0.515, 0.098, 0.119], ["W", 0.0151, 0.7647, 0.0592], ["S", 0.6813, 0.4308, 0.9993], ["S", 0.6823, 0.432, 0.1183], ["W", 0.0147, 0.2645, 0.0594], ["S", 0.6808, 0.9309, 0.9995], ["S", 0.6814, 0.9312, 0.1191], ["O", 0.0795, 0.8555, 0.6925], ["Ta", 0.8216, 0.3645, 0.7029], ["Hf", 0.2246, 0.5337, 0.5309], ["O", 0.0351, 0.7413, 0.4886], ["O", 0.2426, 0.7422, 0.5373], ["O", 0.1305, 0.5257, 0.3546], ["O", 0.3486, 0.6443, 0.5934], ["Hf", 0.8809, 0.1044, 0.7591], ["O", 0.9349, 0.2955, 0.3147], ["O", 0.3961, 0.4569, 0.8133], ["O", 0.8022, 0.4327, 0.346], ["O", 0.2997, 0.3931, 0.5352], ["O", 0.2636, 0.0424, 0.322], ["O", 0.1913, 0.1406, 0.8113], ["O", 0.3305, 0.9953, 0.2285], ["Hf", 0.5086, 0.8409, 0.7236], ["Ta", 0.787, 0.9358, 0.5383], ["O", 0.6292, 0.7078, 0.8823], ["O", 0.2375, 0.4781, 0.7318], ["O", 0.1135, 0.7305, 0.2901], ["O", 0.6127, 0.1446, 0.4256], ["O", 0.6065, 0.5742, 0.5775], ["O", 0.8617, 0.4483, 0.2464], ["O", 0.418, 0.8215, 0.2673], ["O", 0.0897, 0.1009, 0.6217], ["Ta", 0.565, 0.6351, 0.8162], ["O", 0.6727, 0.0035, 0.3678], ["Ta", 0.2841, 0.5597, 0.6633], ["O", 0.6461, 0.6504, 0.3959], ["O", 0.8136, 0.2517, 0.7543], ["Ta", 0.9005, 0.5363, 0.4958], ["Ta", 0.4463, 0.5782, 0.4189], ["Ta", 0.1199, 0.0666, 0.6881], ["O", 0.7984, 0.6629, 0.6652], ["O", 0.0497, 0.4918, 0.4847], ["O", 0.6956, 0.8579, 0.2956], ["O", 0.1375, 0.2151, 0.3304], ["Hf", 0.7381, 0.2204, 0.3635], ["O", 0.445, 0.2926, 0.5974], ["O", 0.3217, 0.5868, 0.4657], ["O", 0.7061, 0.6654, 0.7717], ["Ta", 0.1498, 0.8542, 0.5433], ["O", 0.8741, 0.9979, 0.8241], ["O", 0.837, 0.5501, 0.5596], ["Ta", 0.3008, 0.2125, 0.3508], ["O", 0.8026, 0.8644, 0.6039], ["O", 0.9695, 0.9671, 0.7399], ["O", 0.2088, 0.3845, 0.6343], ["O", 0.8439, 0.103, 0.5884], ["O", 0.9073, 0.2708, 0.4119], ["Hf", 0.8926, 0.725, 0.7352], ["O", 0.8275, 0.7866, 0.5184], ["O", 0.0511, 0.2777, 0.7965], ["O", 0.2074, 0.0366, 0.5173], ["O", 0.0493, 0.9526, 0.898], ["O", 0.2526, 0.2398, 0.7189], ["O", 0.5266, 0.2857, 0.2178], ["O", 0.4796, 0.3351, 0.3254], ["Ta", 0.228, 0.3333, 0.7749], ["O", 0.3383, 0.8646, 0.7397], ["Ta", 0.2556, 0.8592, 0.678], ["O", 0.3927, 0.9048, 0.3506], ["O", 0.3185, 0.4133, 0.385], ["O", 0.627, 0.1852, 0.3013], ["O", 0.3083, 0.0678, 0.6805], ["Hf", 0.4747, 0.1584, 0.6311], ["Ta", 0.1331, 0.1084, 0.4672], ["O", 0.1819, 0.6617, 0.6651], ["Hf", 0.8305, 0.7613, 0.4373], ["O", 0.7003, 0.98, 0.727], ["O", 0.0485, 0.3482, 0.5575], ["Ta", 0.4773, 0.4183, 0.5383], ["O", 0.5064, 0.2874, 0.5005], ["O", 0.741, 0.0807, 0.4954], ["Ta", 0.5189, 0.8329, 0.3265], ["O", 0.6403, 0.279, 0.6756], ["Hf", 0.4378, 0.8641, 0.5723], ["O", 0.0139, 0.9554, 0.4316], ["Hf", 0.641, 0.365, 0.2799], ["Hf", 0.9395, 0.2581, 0.49], ["Hf", 0.9868, 0.5286, 0.3118], ["O", 0.4698, 0.9496, 0.4897], ["Ta", 0.0068, 0.2329, 0.6212], ["Ta", 0.7037, 0.7036, 0.3244], ["Hf", 0.5923, 0.1709, 0.5026], ["O", 0.9763, 0.0887, 0.5111], ["O", 0.9971, 0.1702, 0.6937], ["O", 0.0138, 0.7961, 0.5914], ["O", 0.4848, 0.6456, 0.3327], ["O", 0.5556, 0.0955, 0.5749], ["O", 0.9372, 0.3511, 0.6539], ["O", 0.6102, 0.454, 0.8549], ["O", 0.7005, 0.577, 0.2777], ["O", 0.7931, 0.3289, 0.5029], ["O", 0.8884, 0.541, 0.7334], ["O", 0.2902, 0.1703, 0.4203], ["O", 0.5913, 0.8401, 0.5467], ["O", 0.483, 0.7778, 0.4067], ["O", 0.5052, 0.7515, 0.7934], ["O", 0.8755, 0.7783, 0.3575], ["O", 0.8007, 0.5621, 0.4452], ["Hf", 0.0993, 0.3408, 0.3755], ["O", 0.1159, 0.2748, 0.4492], ["Ta", 0.6055, 0.9534, 0.4395], ["O", 0.5217, 0.528, 0.4742], ["O", 0.4713, 0.6702, 0.6859], ["Ta", 0.0298, 0.9729, 0.8273], ["O", 0.7286, 0.8777, 0.4553], ["O", 0.2924, 0.9357, 0.6008], ["O", 0.4569, 0.908, 0.6538], ["O", 0.9997, 0.7997, 0.8023], ["Ta", 0.2918, 0.895, 0.2907], ["Ta", 0.8002, 0.6926, 0.596], ["H", 0.9277, 0.2417, 0.2847], ["H", 0.4035, 0.0934, 0.2227], ["H", 0.4771, 0.3222, 0.1988], ["H", 0.8836, 0.4916, 0.2134], ["H", 0.6883, 0.4394, 0.8608], ["H", 0.6618, 0.6582, 0.9038], ["H", 0.9854, 0.8722, 0.918], ["H", 0.5261, 0.3636, 0.8528]]}, "definitions": "The barrier for holes is the channel's valence edge less the insulator's, and that for electrons is the insulator's conduction edge less the channel's. By our own rule, the glass's valence edge passes over one filled level for every 20 anions, which in oxides usually puts it 0.2 to 0.7 eV under the highest, and with nitrogen can put it further. Its conduction edge passes over up to as many empty levels that are spread over fewer than ten atoms.", "run_times": ["r²SCAN and HSE06 on the channel in our DFT code, 2 runs (3 to 12 atoms): 22 to 28 s each on 16 vCPUs (AMD EPYC, Intel Xeon).", "melt, quench and vibrations of the glass with PET-MAD, 6 runs (99 atoms): 2,014 to 2,420 s each on 4 vCPUs (AMD EPYC).", "r²SCAN relaxation of the glass in our DFT code, 6 runs (99 atoms): 110 to 450 s each on 16 vCPUs (AMD EPYC, Intel Xeon).", "levels of the glass in our DFT code, once with HSE06 and twice with dielectric-dependent PBE0, 6 runs (99 atoms): 310 to 580 s each on 16 vCPUs (AMD EPYC, Intel Xeon).", "melt and quench of the film with PET-MAD, 16 runs (121 atoms): 1,759 to 2,041 s each on 4 vCPUs (AMD EPYC).", "relaxation of the sheet on the film with PET-MAD and D3, 16 runs (157 atoms): 430 to 992 s each on 4 vCPUs (AMD EPYC).", "r²SCAN+rVV10 relaxation of the stack in our DFT code, 16 runs (157 atoms): 80 to 158 s each on 16 vCPUs (AMD EPYC, Intel Xeon)."]}